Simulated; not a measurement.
{"formula": "MgZn3S4", "space_group": "P-43m", "property": "point defect", "of": {"defect": "Ni on Mg's site"}, "method": {"name": "r²SCAN supercell at one k-point, searched from several starting structures in PBEsol, corrected for its size, and set against HSE06's band edges", "program": "VASP 6.6.1, with our DFT code for the band edges and the permittivity, and pydefect 0.10.1 for the correction", "known_error": "Twenty-nine levels of Ti to Cu, nearly all in tetrahedral semiconductors, were 0.2 eV from measured ones on average, but both in gaps of over 3.5 eV were 0.8 too high; formation energies were 0.5 eV off for Schottky and Frenkel pairs, nearly all in halides, and a like calculation of neutral oxygen vacancies was 0.8 eV off."}, "notes": ["Where Ni has a partly filled d or f shell, its levels are less sure, since r²SCAN misplaces such a shell.", "An electron that might trap itself beside it wasn't sought. Only the nearest neighbours are listed, so longer bonds may be left out. HSE06 often makes so wide a gap too narrow, by a few tenths of an eV or, in the widest, by over 2 eV, so levels may lie further from one edge or both than is given, and one just inside the true gap may be missed. The edges' error also passes into the formation energies of charged states, and of those with a shallow or localised carrier.", "The remaining notes are on the crystal's structure and ground state.", "The gap in r²SCAN is typically 20 to 30% too narrow, by our tests."], "caution": "Some of these results are doubtful; see the notes after them.", "structure": {"cell": {"a": 5.458}, "sites": [["Mg", "1a", 0, 0, 0], ["Zn", "3c", 0, 0.5, 0.5], ["S", "4e", 0.2562, 0.2562, 0.2562]], "relaxed_in": "r²SCAN", "starting_structure": "a calculated one from the Materials Project"}, "values": {"host_band_gap_eV": 3.57, "stable_charges": [1, 0, -1], "transition_levels": [{"charges": "+1/0", "above_valence_band_eV": 0.62, "below_conduction_band_eV": 2.95}, {"charges": "0/-1", "above_valence_band_eV": 2.56, "below_conduction_band_eV": 1.01}], "formation_energy_with_fermi_level_at_valence_band_top_eV": {"+1": -0.23, "0": 0.39, "-1": 2.95, "-2": 6.97}, "formation_energy_with_fermi_level_in_mid_gap_eV": 0.39, "growth_for_these_energies": {"favours_the_defect": "most", "chemical_potentials_from_elements_at_0_K_eV": {"Ni": -0.21, "Mg": -2.6}, "in_equilibrium_with": ["the phases into which the crystal would decompose, in its place", "solid MgS from the Materials Project", "solid NiS"]}, "unpaired_electrons": {"+1": 3, "0": 2, "-1": 1}, "capture_of_a_carrier": {"charge_before": -1, "captures": "hole", "zero_phonon_line_eV": 2.56, "relaxation_energy_eV": 0.29, "mean_phonon_energy_meV": 27, "huang_rhys_factor": 11.0, "classical_barrier_to_nonradiative_capture_eV": 4.39, "emission_peak_if_radiative_eV": 2.27, "emission_width_at_300_K_eV": 0.3}}, "ground_state": {"method": "r²SCAN", "program": "our DFT code", "energy_above_hull_meV_per_atom": 19, "magnetic_order": "none"}, "notes_on_the_results": {"notes": ["Charges from +4 to −2 were calculated, in a supercell of 48 atoms whose images lie 9.5 Å apart. There, at one mean-value k-point, away from Γ, VASP relaxed 31 defect structures with PBEsol, and then, with r²SCAN, the best at each charge that the defect held. A relaxation stops, often at its first step in the second functional, once it is predicted to gain under 4 meV more in the first or 8 meV in the second, and that gain is counted. One that runs out of steps may have up to 50 meV left. The size correction (after Kumagai and Oba) uses a static permittivity of 8.0.", "Aligned by the mean electrostatic potential, HSE06's valence-band top lies 0.46 eV below r²SCAN's, and its conduction-band bottom 0.17 eV above r²SCAN's, whose gap is 2.94 eV with the supercell's settings. Unless it is said below, a deep level stays put while those edges move, so its depth changes by that edge's shift.", "At a charge of 0, with two unpaired electrons and 83% of the atoms' spin on one Ni, it has 4 S at 2.29 to 2.32 Å, where Mg had 4 S at 2.42 Å. At a charge of −1, with one unpaired electron and 91% of the atoms' spin on one Ni, it has 4 S at 2.29 Å, where Mg had 4 S at 2.42 Å. At a charge of +1, with three unpaired electrons and 62% of the atoms' spin on one Ni, it has 4 S at 2.26 Å, where Mg had 4 S at 2.42 Å.", "These energies put the crystal 19 meV per atom above its competing phases of other formulas, which is within the functional's error, so it is taken as level with them, which narrows the chemical potentials' range or fixes them.", "At a charge of −1 the defect can capture a hole from the valence-band top, which frees 2.56 eV. The atoms then move, by 2.1 amu^½ Å in mass-weighted distance, and give 0.29 eV to phonons, so the emission peaks at 2.27 eV. Of that relaxation, 0.14 eV is the correction for the cell's size, mostly for the ions' polarisation beyond it. The motion and its forces are only those within the cell. By the forces that set off that motion, the phonons' mean energy is 27 meV, and so the Huang–Rhys factor is 11. That makes the band 0.21 eV wide at half its height in the cold, and 0.30 eV at 300 K. The two states' parabolas cross 4.4 eV up, which is the classical barrier to capture without light. Any error in HSE06's gap passes into these energies. Stiff modes rule the phonons' mean energy, so the Huang–Rhys factor is a lower bound. This isn't the light of a transition within Ni's own d or f shells, which wasn't calculated. In our tests in GaN, this method's emission peaks were 0.15 to 0.9 eV too low.", "These numbers aren't settled, and are only for information. With the Fermi level at the valence-band top, the formation energy came out at 0.10 eV at a charge of +2.", "With the Fermi level at the valence-band top, the formation energy is 1.90 eV at a charge of +4. By these runs that charge is never stable, and in a larger cell the defect may not keep it.", "With the Fermi level less than 0.23 eV above the valence-band top, or less than 0.62 eV below the conduction-band bottom, its energy is below zero, so it would form until it had pushed the Fermi level back."]}, "run_times": {"this_property": ["Our DFT code, r²SCAN single point (8 atoms, 54 k-points): 6 s on 4 vCPUs (AMD EPYC).", "Our DFT code, HSE06 single point with band energies (8 atoms, 54 k-points, bands at 1 k-point): 13 s on 16 vCPUs (AMD EPYC).", "Our DFT code, r²SCAN single point with band energies (8 atoms, 108 k-points, bands at 4 k-points): 4 s on 4 vCPUs (AMD EPYC).", "Our DFT code, r²SCAN DFPT Γ-point phonons, permittivity and Born charges with their ground state (8 atoms, 5×5×5 k-mesh, further k-points of its own for the field's response): 27 s on 16 vCPUs (Intel Xeon).", "pydefect, finite-size charge corrections, 34 runs: 2 to 3 s each on 4 vCPUs, summing to 78 s.", "Its runs, timed or not, include those on the perfect crystal, and any on an element, but not those behind its hull of competing phases."]}}